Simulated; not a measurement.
{"formula": "HfTa2Fe9", "space_group": "R-3m", "property": "relaxed structure and formation energy", "method": {"name": "r²SCAN", "program": "dft", "known_error": "On magnetic metals in our tests, it missed measured formation enthalpies by 0.08 eV per atom and volumes by 2% on average. Its competing phases and elements may have used any of our builds. Put on one zero, their energies agreed within 0.13 meV per atom in nine of ten, but about one magnetic run in fifty ended in another state."}, "notes": ["A learned potential took the relaxation's first steps, and DFT finished it. No distortion of lower symmetry was looked for, except any that an order of spins or orbitals brings, so the crystal may be unstable against one.", "The values with spin–orbit coupling rest on a further run, with no atom moved and the spins started along c. All the others leave it out.", "The hull is built from a list of measured and predicted phases of these elements, in the same method. Most of those were relaxed by a learned potential and then loosely by DFT, which in a few left the potential's cell as it was.", "In our tests the cohesive energies of 22 transition metals missed by 0.4 eV per atom on average, and a compound carries its elements' errors in proportion.", "The states at the Fermi level are averaged over about 0.1 eV.", "A label such as Fe1 counts that element's sites, in the structure's order.", "The formation energy is relative to hcp Hf, bcc Ta and ferromagnetic bcc Fe.", "Our list of phases has no other structure of this formula, so none was compared.", "r²SCAN puts the magnetic metals Cr, Fe and Co too low in energy beside many of their compounds, so one that has been made can seem unstable, most of all where that element is among its competing phases. In our tests, the formation energies of CoSb, Co₂P, Zr₂Co, HfCo₂, FeGe, FeSi and Cr₃Si lay about 0.1 to 0.2 eV per atom above measured ones, but those of Pt's alloys with Cr or Fe (CrPt₃, FePt, FePt₃ and Fe₃Pt) lay about as far below.", "r²SCAN can give a metal moments that are too large, or that the real one lacks, and can choose the wrong order."], "values": {"formation_energy_eV_per_atom": -0.071, "energy_above_hull_meV_per_atom": 37, "cohesive_energy_eV_per_atom": 5.43, "band_gap_eV": 0.0, "states_at_fermi_level_per_eV_per_atom": 0.51, "unenhanced_sommerfeld_coefficient_mJ_per_K2_per_mol_of_atoms": 1.21, "density_g_per_cm3": 10.78, "volume_Å3_per_atom": 13.39, "magnetic_order": "ferrimagnetic", "kind_of_order_is_decided_in_this_method": true, "net_moment_μB_per_formula_unit": 18.41, "formation_energy_with_spin_orbit_eV_per_atom": -0.074, "band_gap_with_spin_orbit_eV": 0.0, "states_at_fermi_level_with_spin_orbit_per_eV_per_atom": 0.54, "dimensions_of_bonding": 3, "is_polar": false, "nearest_neighbours_Å": {"Fe–Fe": 2.38, "Ta–Fe": 2.79, "Hf–Fe": 2.81}, "neighbours": {"Hf": "18 Fe (6 at 2.81 and 12 at 3.15 Å) and 2 Ta at 3.37 Å", "Ta": "12 Fe (6 at 2.79, 3 at 2.84 and 3 at 2.86 Å), 3 Ta at 3.02 Å and 1 Hf at 3.37 Å", "Fe1": "6 Fe at 2.38 Å and 6 Ta at 2.86 Å [icosahedron]", "Fe2": "9 Fe (3 at 2.44, 3 at 2.46 and 3 at 2.81 Å) and 3 Hf at 2.81 Å", "Fe3": "7 Fe at 2.38 to 2.46 Å, 3 Ta (2 at 2.79 and 1 at 2.84 Å) and 2 Hf at 3.15 Å [icosahedron]"}, "lowest_mixture_of_other_formulas": [{"formula": "HfFe5", "space_group": "F-43m", "share_of_atoms": 0.5, "formation_energy_eV_per_atom": -0.133, "structure_is_by_analogy": true}, {"formula": "TaFe2", "space_group": "P6_3/mmc", "share_of_atoms": 0.5, "formation_energy_eV_per_atom": -0.083, "structure_is_from": "the Materials Project"}], "energy_above_that_mixture_meV_per_atom": 37}, "structure": {"cell": {"a": 4.864, "c": 23.532}, "sites": [["Hf", "3a", 0, 0, 0], ["Ta", "6c", 0, 0, 0.1431], ["Fe", "3b", 0, 0, 0.5], ["Fe", "6c", 0, 0, 0.3331], ["Fe", "18h", 0.1654, 0.8346, 0.2483]], "relaxed_in": "r²SCAN", "before_relaxation": {"source": "a calculated one from the Alexandria database", "space_group": "R-3m", "cell": {"a": 4.813, "c": 23.505}, "sites": [["Hf", "3a", 0, 0, 0], ["Ta", "6c", 0, 0, 0.142], ["Fe", "3b", 0, 0, 0.5], ["Fe", "6c", 0, 0, 0.3336], ["Fe", "18h", 0.1644, 0.8356, 0.2477]]}}, "notes_on_the_results": {"notes": ["The relaxed crystal is itself among the listed phases, one from Alexandria."]}, "run_times": {"relaxation_and_ground_state": ["The learned potential PET-OMat, first guess at the structure, which DFT may not use (12 atoms): 11 s on 4 vCPUs (AMD EPYC).", "r²SCAN single point, 3 runs (12 atoms, spin-polarised): from 27 s (64 k-points) to 43 s (196 k-points, light settings) on 4 vCPUs (AMD EPYC), summing to 1.8 min.", "r²SCAN relaxation, 3 runs (spin-polarised): from 23 s (12 atoms, 256 k-points, 6 steps) to 46 s (24 atoms, 128 k-points, 6 steps) on 16 vCPUs (AMD EPYC), summing to 92 s.", "r²SCAN single point, 12 runs (12 atoms, 196 k-points, light settings): from 9 s to 29 s (spin-polarised) on 4 vCPUs (AMD EPYC), summing to 4.0 min.", "r²SCAN single point, 8 runs (spin-polarised): from 12 s (12 atoms, 500 k-points) to 53 s (24 atoms, 338 k-points) on 16 vCPUs, summing to 2.9 min.", "r²SCAN single point with band energies (12 atoms, 500 k-points, bands at 154 k-points, spin-polarised): 24 s on 16 vCPUs (AMD EPYC).", "r²SCAN single point with density of states (12 atoms, 108 k-points, 864-point k-mesh for the density of states, spin-polarised): 13 s on 16 vCPUs (AMD EPYC).", "r²SCAN+SOC single point with density of states (12 atoms, 108 k-points, 864-point k-mesh for the density of states): 29 s on 16 vCPUs (AMD EPYC).", "Together these used 1.9 vCPU-hours."]}}